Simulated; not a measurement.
{"title": "Diffusion of Ag through hexagonal MoC, by Mo vacancies", "series": ["Ag in conducting carbides, on a metal's site", "Guests in hexagonal MoC, on the Mo site"], "method": "Plane-wave PAW DFT in our DFT code, in a neutral periodic cell of the ideal crystal, of fixed size, at 0 K, with no zero-point energy or spin–orbit coupling. The learned potential PET-OMat-S 1.0 proposed starting structures, and gives none of the values. r²SCAN relaxed them with quicker settings: a 2×2×2 k-mesh, a smearing of 0.2 eV, coarser grids, larger cores for a host's late metals, and plane waves that fade out around 390 eV. r²SCAN's energies are single points at those structures, on a 6×6×6 mesh (interpolated from a coarser one) with that cutoff at 450 eV and a search for lower electronic and magnetic states, and are extrapolated from a smearing of 0.1 eV to none. PBEsol, RPBE and optB86b-vdW gave single points on the coarse mesh, with spin only where r²SCAN has moments and with those structures stretched to each one's own lattice, and take r²SCAN's correction for the mesh. HSE06 did likewise at r²SCAN's lattice, for r²SCAN's lowest form and highest saddle alone, though a hybrid on so coarse a mesh is unreliable in a conductor.", "search": "The potential found 36 forms and tried 157 paths between them. r²SCAN then made 30 relaxations, screened the saddles that could matter by single points, and made 25 climbing-image elastic bands, from bent starts. No saddle's vibrations were calculated. The search allows one vacancy, within 5.1 Å of the guest, and at most one host atom on a wrong site, so it leaves out clusters of vacancies. This is diffusion through the perfect lattice, while in a real film grain boundaries are often much faster.", "definitions": "The migration barrier is the highest saddle of the lowest path found on which the guest can travel without end, over the defect's lowest form. The pair has to travel as a whole, so the vacancy must also get round the guest, or leave it and come back. A binding energy is positive where the two attract. The activation energies are the highest saddle over the lone guest on its site, with and without the cost of making the vacancy, and hold at low temperature while few guests are paired. But where a vacancy costs less than the binding energy, most guests on these sites are paired in equilibrium, so the one with equilibrium vacancies counts from the pair, and equals the migration barrier. Clusters aren't allowed for. A guest that prefers another sort of site has to pay that difference too. A removed host atom goes to a reservoir at either of two limits. Each is where the host meets that pure element (body-centred cubic Mo; diamond) or, if that comes first, where the other element's vacancies cost nothing. Each method has its own limits, which are named as in r²SCAN. These are outer bounds, which ignore antisites, the host's other compounds and any that the guest would form. A relaxation volume is by how much the defect would swell the crystal at a fixed shape (which the bulk modulus also assumes), and directions are on the conventional cell's three axes.", "known_errors": "Against measurements, the main method's activation energies with equilibrium vacancies, taken at a pure element's chemical potential or midway between the two and not at these records' narrower limits, were 51% off on average (2.25 eV, and at worst 101% too high, for Mo in MoSi₂) for 10 cases in TiC, ZrC, NbC, NiAl, MoSi₂, TiSi₂, CoSi₂ and TiN, and 9 were too high. That misses our mark for the values. The other functionals erred alike. The cell's size and the search's limits explain a part. The rest, which wasn't tested, is probably that real samples are off stoichiometry, and diffuse by clusters of defects or along boundaries. So diffusion in a real film may be many decades faster. The barrier wasn't checked apart from the other terms. In tests, a final mesh 1.6 times as dense moved 9 barriers by 0.01 eV on average (0.4% of their size, and 0.03 eV at most), and 21 vacancies' formation energies by 0.03 eV on average (1.4% of their size, and 0.13 eV at most). Cells of twice the size moved 14 barriers by 0.09 eV on average (3.0% of their size, and 0.39 eV at most), and 12 vacancies' formation energies by 0.07 eV on average (2.3% of their size, and 0.29 eV at most). VASP in our DFT code's place moved 7 barriers by 0.01 eV on average (0.3% of their size, and 0.02 eV at most), and 4 vacancies' formation energies by 0.01 eV on average (0.3% of their size, and 0.02 eV at most). The search can miss a lower path or form. Of 53 routes that a test searched again, twice as hard and with other potentials, 4 ended with a saddle or a resting form over 0.1 eV lower, and 2 with one that much higher, by up to 23% of the barrier. Binding energies are less sure in proportion. The denser mesh moved 7 of them by 0.03 eV on average (9% of their size, and 0.06 eV at most), and the larger cells moved 10 by 0.04 eV (10%, and 0.14 eV at most).", "host": {"name": "hexagonal MoC", "structure": "WC type", "space_group": "P-6m2 (187)", "r²SCAN lattice constants, Å": [2.912, 2.912, 2.817], "r²SCAN bulk modulus, GPa": 365, "supercell": "128 sites, at least 11.27 Å from their images", "formation energy, eV per atom": {"r²SCAN": -0.21, "PBEsol": -0.23, "RPBE": -0.18, "optB86b-vdW": -0.23}, "r²SCAN mean Bader charges, e": {"Mo": 1.34, "C": -1.34}, "r²SCAN chemical potentials, in eV from the pure elements'": {"Mo-rich": {"Mo": 0.0, "C": -0.43}, "C-rich": {"Mo": -0.43, "C": 0.0}}}, "values": {"migration barrier, eV": {"r²SCAN": 3.43, "PBEsol": 3.46, "RPBE": 3.39, "optB86b-vdW": 3.39, "HSE06": 3.76}, "vacancy's formation energy, eV": {"against pure Mo": {"r²SCAN": 5.99, "PBEsol": 6.28, "RPBE": 5.59, "optB86b-vdW": 6.09}, "Mo-rich": {"r²SCAN": 5.99, "PBEsol": 6.28, "RPBE": 5.59, "optB86b-vdW": 6.09}, "C-rich": {"r²SCAN": 5.56, "PBEsol": 5.83, "RPBE": 5.22, "optB86b-vdW": 5.64}}, "activation energy with equilibrium vacancies, eV": {"Mo-rich": {"r²SCAN": 8.43, "PBEsol": 8.81, "RPBE": 7.99, "optB86b-vdW": 8.55}, "C-rich": {"r²SCAN": 8.0, "PBEsol": 8.36, "RPBE": 7.63, "optB86b-vdW": 8.1}}, "binding energy of the lowest pair, eV": {"r²SCAN": 1.0, "PBEsol": 0.93, "RPBE": 0.98, "optB86b-vdW": 0.93}, "activation energy at a fixed concentration of vacancies, eV": {"r²SCAN": 2.43, "PBEsol": 2.53, "RPBE": 2.41, "optB86b-vdW": 2.47}, "r²SCAN binding energy of a pair 5.04 Å apart, partly with the quicker settings, eV": 0.17, "the path's highest hop that moves the guest": {"in which": "the guest moves 2.79 Å", "its top over the lowest pair, eV": {"r²SCAN": 2.52, "PBEsol": 2.66, "RPBE": 2.49, "optB86b-vdW": 2.58}}, "directions": "That barrier is for travel within the (0 0 1) plane or any equivalent. A vacancy that goes further than 5.1 Å from the guest wasn't tried, and might open more directions at that barrier.", "migration barrier in all three dimensions (an upper bound), eV": {"r²SCAN": 3.67, "PBEsol": 3.8, "RPBE": 3.56, "optB86b-vdW": 3.69}, "agreement": "r²SCAN, PBEsol, RPBE and optB86b-vdW put the migration barrier from 3.39 to 3.46 eV, a spread of 2% of r²SCAN's value."}, "rates": {"about": "Each is log₁₀ of a rate in s⁻¹, as ν exp(−E/kT) with that functional's energy. ν is 7.9 THz, the frequency in a sine-shaped well of the limiting hop's r²SCAN height, length and mass. That leaves out the entropy and the number of equivalent hops, which can add two or more decades, and an error of 0.1 eV is 0.75 decades at 400 °C.", "one pair's passages over the highest saddle": {"100 °C": {"r²SCAN": -33.4, "PBEsol": -33.9, "RPBE": -32.9, "optB86b-vdW": -32.9}, "400 °C": {"r²SCAN": -12.8, "PBEsol": -13.0, "RPBE": -12.5, "optB86b-vdW": -12.5}, "800 °C": {"r²SCAN": -3.2, "PBEsol": -3.4, "RPBE": -3.0, "optB86b-vdW": -3.0}}}, "the lowest form, in r²SCAN": {"form": "The guest is on a site of Mo, 0.34 Å from its centre. Empty site: Mo (2.5 Å from the guest).", "guest's nearest atoms' distances, Å": {"C": [2.22, 2.22, 2.22, 2.57, 2.57, 2.57]}, "guest's Bader charge, e": 0.36, "guest's Bader volume, Å³": 14.7, "guest's moment, μB": 0.0, "relaxation volume, Å³": 1.7, "atoms around the guest (x y z from it, Å)": "C 1.70 -0.98 -1.05; C -1.70 -0.98 -1.05; C 0.00 1.96 -1.05; C 0.00 1.80 1.83; C -1.56 -0.90 1.83; C 1.56 -0.90 1.83; Mo 1.47 -2.52 0.35; Mo -1.47 -2.52 0.35; Mo -1.45 2.54 0.34; Mo 1.45 2.54 0.34; Mo -2.92 -0.01 0.35; Mo 2.92 -0.01 0.35; Mo 0.00 0.00 3.11"}, "the highest saddle, in r²SCAN": {"on a hop in which": "an atom of Mo moves 1.52 Å", "that atom's nearest atoms' distances, Å": {"C": [1.97, 2.0, 2.27, 2.33], "Ag": [2.54]}, "guest's nearest atoms' distances, Å": {"C": [2.17, 2.18, 2.35, 2.36, 2.47, 2.51], "Mo": [2.54, 2.69, 2.74, 2.8, 2.82]}, "guest's Bader charge, e": 0.26, "guest's Bader volume, Å³": 12.6, "guest's moment, μB": 0.0, "relaxation volume, Å³": 1.9, "atoms around the guest (x y z from it, Å)": "C -0.06 1.59 -1.47; C -0.06 1.58 1.49; C 1.42 -1.16 -1.47; C 1.40 -1.19 1.48; C -1.59 -1.19 -1.47; C -1.59 -1.22 1.50; Mo -0.41 -2.50 0.05; Mo 1.41 2.30 0.01; Mo -1.52 2.28 0.01; Mo -0.06 -0.29 -2.78; Mo -0.07 -0.30 2.80; Mo 2.81 -0.35 0.01; Mo -2.92 -0.35 0.01; C 2.85 1.37 -1.38; C 2.85 1.37 1.41"}, "path": {"about": "Energies here are r²SCAN's with the quicker settings, over form A, which is the lowest with the final ones. These hops can be repeated without end, and each round advances the guest by 2.52 Å along [1 -1 0] on average.", "forms": {"A": {"energy, eV": 0.0, "form": "The guest is on a site of Mo, 0.34 Å from its centre. Empty site: Mo (2.5 Å from the guest)."}, "B": {"energy, eV": 0.42, "form": "The guest is on a site of Mo, 0.02 Å from its centre. Empty or shared sites: C (2.2 Å from the guest), C (2.2 Å from the guest), Mo (2.9 Å from the guest). An atom of C (3.2 Å from the guest) lies off the sites, 1.5 Å from an atom of C. An atom of C (3.6 Å from the guest) lies off the sites, 1.52 Å from an atom of C."}, "C": {"energy, eV": 0.95, "form": "The guest is on a site of Mo, 0.05 Å from its centre. Empty or shared sites: C (2.1 Å from the guest), Mo (2.9 Å from the guest). An atom of C (3.9 Å from the guest) lies off the sites, 1.42 Å from an atom of C."}, "D": {"energy, eV": 1.1, "form": "The guest is on a site of Mo, 0.06 Å from its centre. Empty or shared sites: C (2.1 Å from the guest), Mo (2.9 Å from the guest). An atom of C (3.4 Å from the guest) lies off the sites, 1.44 Å from an atom of C."}, "E": {"energy, eV": 0.57, "form": "The guest is on a site of Mo, 0.07 Å from its centre. Empty site: Mo (2.8 Å from the guest)."}, "F": {"energy, eV": 3.37, "form": "The guest is on a site of Mo, 0.37 Å from its centre. Empty or shared sites: Mo (3.2 Å from the guest), Mo (3.2 Å from the guest). An atom of Mo (2.5 Å from the guest) lies off the sites, 1.91 Å from an atom of C."}}, "hops": [{"from": "B", "to": "C", "in which": "an atom of C moves 1.9 Å", "top, eV": 2.16}, {"from": "C", "to": "D", "in which": "an atom of C moves 2.06 Å", "top, eV": 2.38}, {"from": "D", "to": "E", "in which": "an atom of C moves 1.55 Å", "top, eV": 1.72}, {"from": "E", "to": "F", "in which": "an atom of Mo moves 1.52 Å", "top, eV": 3.44}, {"from": "F", "to": "E", "in which": "an atom of Mo moves 1.52 Å", "top, eV": 3.44}, {"from": "E", "to": "E", "in which": "an atom of Mo moves 2.8 Å", "top, eV": 3.2}, {"from": "E", "to": "E", "in which": "the guest moves 2.79 Å", "top, eV": 2.5}, {"from": "E", "to": "D", "in which": "an atom of C moves 1.55 Å", "top, eV": 1.72}, {"from": "D", "to": "C", "in which": "an atom of C moves 2.06 Å", "top, eV": 2.38}, {"from": "C", "to": "B", "in which": "an atom of C moves 1.9 Å", "top, eV": 2.16}]}, "run_times": ["r²SCAN relaxation of the perfect supercell, in our DFT code (128 atoms): 54 s on 16 vCPUs (AMD EPYC).", "r²SCAN single points at the full cutoff, on the fine mesh with a search for lower electronic states, and on the coarse mesh, in our DFT code, 2 runs (127 to 128 atoms): 450 to 935 s each on 16 vCPUs (AMD EPYC, Intel Xeon).", "single points in PBEsol, RPBE, optB86b-vdW, in our DFT code, 2 runs (127 to 128 atoms): 96 to 112 s each on 8 vCPUs (AMD EPYC).", "relaxations of a reference crystal or molecule in each functional, in our DFT code, 8 runs (1 to 8 atoms): 5 to 16 s each on 8 vCPUs (AMD EPYC, Intel Xeon).", "a search for forms and paths with the learned potential PET-OMat-S 1.0, which only proposes structures (127 atoms): 2,134 s on 8 vCPUs (AMD EPYC).", "a stretch of the search for the lowest path, which is many r²SCAN relaxations and elastic bands, in our DFT code (127 atoms): 514 s on one H100.", "r²SCAN single points at the full cutoff, on the fine mesh with a search for lower electronic states, and on the coarse mesh, in our DFT code, 7 runs (127 to 128 atoms): 30 to 39 s each on one H100.", "single points in PBEsol, RPBE, optB86b-vdW, in our DFT code, 2 runs (127 to 128 atoms): 15 to 36 s each on one H100.", "single points in HSE06, in our DFT code (127 atoms): 59 s on one H100.", "a search for single sites' forms with the learned potential PET-OMat-S 1.0, which only proposes structures, 2 runs (127 to 128 atoms): 50 to 419 s each on 4 vCPUs (AMD EPYC, Intel Xeon).", "r²SCAN relaxations of one site, in our DFT code, 2 runs (127 to 128 atoms): 190 to 503 s each on 8 vCPUs (AMD EPYC, Intel Xeon)."]}